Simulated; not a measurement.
{"formula": "CaBi2TcO6", "space_group": "P2_1/c", "property": "relaxed structure and formation energy", "method": {"name": "r²SCAN", "program": "dft", "known_error": "On oxides and halides in our tests, it missed measured formation enthalpies by 0.07 eV per atom and volumes by 1% on average. Its competing phases and elements may have used any of our builds. Put on one zero, their energies agreed within 0.13 meV per atom in nine of ten, but about one magnetic run in fifty ended in another state."}, "notes": ["The values with spin–orbit coupling rest on a further run, with no atom moved and the spins started along c. All the others leave it out. In our tests on four compounds of Pb, formation energies lay 0.12 eV per atom below measured enthalpies on average without the coupling, and 0.03 below with it.", "The hull is built from a list of measured and predicted phases of these elements, in the same method. Most of those were relaxed by a learned potential and then loosely by DFT, which in a few left the potential's cell as it was.", "In our tests the cohesive energies of 22 transition metals missed by 0.4 eV per atom on average, and a compound carries its elements' errors in proportion.", "Without spin–orbit coupling, which lowers free atoms of Tl, Pb, Bi and Po, the cohesive energy is too high.", "The density takes Tc's mass number as 98.", "A label such as O1 counts that element's sites, in the structure's order.", "The formation energy is relative to fcc Ca, rhombohedral Bi, hcp Tc and O₂ molecules.", "Our list of phases has no other structure of this formula, so none was compared.", "Technetium has no stable isotope, so this crystal is radioactive.", "With spin–orbit coupling a gap in r²SCAN is usually too narrow, so it needn't be nearer the real one than the gap without.", "r²SCAN can choose the wrong magnetic order, or give one to a crystal that really has none."], "caution": "Some of these results are doubtful; see the notes after them.", "values": {"formation_energy_eV_per_atom": -1.809, "energy_above_hull_meV_per_atom": 49, "cohesive_energy_eV_per_atom": 4.8, "band_gap_eV": 1.67, "gap_is_direct": false, "least_direct_gap_eV": 1.81, "density_g_per_cm3": 7.92, "volume_Å3_per_atom": 13.66, "magnetic_order": "antiferromagnetic", "kind_of_order_is_decided_in_this_method": true, "net_moment_μB_per_formula_unit": 0.0, "formation_energy_with_spin_orbit_eV_per_atom": -1.72, "band_gap_with_spin_orbit_eV": 1.33, "dimensions_of_bonding": 3, "is_polar": false, "nearest_neighbours_Å": {"Tc–O": 2.03, "Bi–O": 2.18, "Ca–O": 2.33}, "neighbours": {"Ca": "6 O (4 at 2.33 and 2 at 2.38 Å) [CaO₆ octahedron, angles 83 to 97°]", "Bi": "8 O (3 at 2.18 to 2.29 and 5 at 2.59 to 3.01 Å) [1 more O at 3.51 Å]", "Tc": "6 O (4 at 2.03 and 2 at 2.04 Å) [TcO₆ octahedron, angles 87 to 93°]", "O1": "1 Tc at 2.04 Å, 3 Bi (1 at 2.24, 1 at 2.67 and 1 at 2.99 Å) and 1 Ca at 2.33 Å", "O2": "1 Tc at 2.03 Å, 3 Bi (1 at 2.29, 1 at 2.78 and 1 at 3.01 Å) and 1 Ca at 2.38 Å", "O3": "1 Tc at 2.03 Å, 2 Bi at 2.18 and 2.59 Å and 1 Ca at 2.33 Å"}, "shortest_distances_of_other_pairs_Å": {"Bi–Tc": 3.38, "Ca–Bi": 3.4, "Bi–Bi": 3.95}, "lowest_mixture_of_other_formulas": [{"formula": "Bi2O3", "space_group": "P2_1/c", "share_of_atoms": 0.5, "formation_energy_eV_per_atom": -1.284, "structure_is_from": "the Materials Project"}, {"formula": "CaTcO3", "space_group": "Pnma", "share_of_atoms": 0.5, "formation_energy_eV_per_atom": -2.433, "structure_is_from": "the Materials Project"}], "energy_above_that_mixture_meV_per_atom": 49}, "structure": {"cell": {"a": 5.561, "b": 6.068, "c": 9.755, "beta": 123.87}, "sites": [["Ca", "2a", 0, 0, 0], ["Bi", "4e", 0.2299, 0.0412, 0.7418], ["Tc", "2d", 0.5, 0, 0.5], ["O", "4e", 0.1403, 0.1616, 0.4538], ["O", "4e", 0.2766, 0.7113, 0.4298], ["O", "4e", 0.4023, 0.0544, 0.2689]], "relaxed_in": "r²SCAN", "before_relaxation": {"source": "a calculated one from the Alexandria database", "space_group": "P2_1/c", "cell": {"a": 5.614, "b": 6.135, "c": 9.938, "beta": 124.21}, "sites": [["Ca", "2a", 0, 0, 0], ["Bi", "4e", 0.2168, 0.0521, 0.7276], ["Tc", "2d", 0.5, 0, 0.5], ["O", "4e", 0.1527, 0.1619, 0.4696], ["O", "4e", 0.238, 0.7295, 0.4152], ["O", "4e", 0.3947, 0.0673, 0.2707]]}}, "notes_on_the_results": {"notes": ["DFT reaches this structure both by itself and after a learned potential has taken the relaxation's first steps. No distortion of lower symmetry was looked for, except any that an order of spins or orbitals brings, so the crystal may be unstable against one.", "Through its 6 O, Ca shares faces with 2 Bi, edges with 4 Bi, and corners with 2 Bi and 6 Tc. Through its 8 O, Bi shares faces with 1 Ca and 1 Tc, edges with 2 Ca, 4 Bi and 2 Tc, and corners with 1 Ca, 6 Bi and 1 Tc. Through its 6 O, Tc shares faces with 2 Bi, edges with 4 Bi, and corners with 6 Ca and 2 Bi.", "The band gap is indirect, from the zone-boundary point k = (0, 0.5, 0) to the zone-boundary point k = (0.5, 0.5, −0.5). The least direct gap lies at the zone-boundary point k = (0.5, 0.5, 0). Here k is in the reciprocal axes of the conventional cell.", "Without a U, the gap in r²SCAN of a compound with moments on an open d shell can be several times too narrow."]}, "run_times": {"relaxation_and_ground_state": ["The learned potential PET-MAD, first guess at the structure, which DFT may not use (20 atoms): 16 s on 4 vCPUs (AMD EPYC).", "r²SCAN single point, 7 runs (20 atoms): from 16 s (24 k-points, light settings) to 31 s (24 k-points, spin-polarised, light settings) on 4 vCPUs (Intel Xeon), summing to 2.8 min.", "r²SCAN single point, 8 runs (spin-polarised): from 9 s (40 atoms, 12 k-points, light settings) to 36 s (20 atoms, 140 k-points) on 16 vCPUs (Intel Xeon), summing to 2.3 min.", "r²SCAN relaxation, 2 runs (20 atoms, spin-polarised): 32 s (24 k-points, 9 steps) and 67 s (72 k-points, 11 steps) on 16 vCPUs (Intel Xeon).", "r²SCAN single point with band energies, 4 runs (20 atoms, spin-polarised): from 10 s (24 k-points, bands at 15 k-points) to 80 s (140 k-points, bands at 148 k-points) on 16 vCPUs (Intel Xeon), summing to 2.3 min.", "r²SCAN+SOC single point with band energies, 2 runs (20 atoms, 24 k-points): 33 s (bands at 15 k-points) and 38 s (with a search for the band edges over many further k-points) on 16 vCPUs (Intel Xeon).", "Together these used 2.2 vCPU-hours."]}}